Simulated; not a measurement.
{"property": "hyperfine couplings of a paramagnetic defect, as ESR and ENDOR would see them", "host": "wurtzite GaN", "formula": "GaN", "defect": "Be on a site of Ga next to a vacancy of Ga", "symbol": "Be_Ga–v_Ga", "charge": -1, "spin_S": "3/2", "method": "Every coupling is calculated by DFT, and not measured, in the plane-wave PAW program VASP 6.6.1 (a patched build), with the tensors as in Szász, Hornos, Marsman and Gali (Phys. Rev. B 88, 075202). Each is under its method's name: the screened hybrid HSE06; DD-PBE0, an unscreened hybrid with a share of 1/ε∞ = 0.184 of exact exchange (with ε∞ from r²SCAN in our DFT code); the meta-GGA r²SCAN; or the GGA PBEsol. With less exact exchange a trapped carrier tends to spread further. The cell has 156 sites, on r²SCAN's lattice from our DFT code, with the Γ point alone, a cutoff of 405 eV and the PAW files Be_sv, Ga_d_GW and N. The starting structure and the spin came from an earlier search over sites, shapes and spins, in r²SCAN and HSE06 in our DFT code. HSE06 relaxed it at that spin, aiming at forces under 0.05 eV/Å. Each method was then made self-consistent at that one structure and spin, from HSE06's orbitals. To show the one k-point's error, which is probably smaller in the hybrids, PBEsol was also run on a 2×2×2 Monkhorst–Pack mesh. The contact term includes VASP's perturbative term for the core's polarisation at N, which VASP finds with a GGA's potential in every method. It leaves out the frozen core's polarisation at Ga. No zero-field splitting is given, since this method can't give one for spins on heavier atoms or on separate anions. The calculation is scalar-relativistic, with no spin–orbit coupling, and so has no g shift and no orbital term. It has no vibrations either. Nuclear spins, moments and abundances are from EasySpin's table, after Stone (IAEA INDC(NDS)-0658 and 0650).", "lab_check": "For nuclei other than transition-metal guests' own, the method passed its check against 73 measured couplings of 45 centres: HSE06's median error in a coupling's size was 7%, with 65 within 30%. DD-PBE0's was 7%, r²SCAN's 10% and PBEsol's 19%. HSE06's median error in 16 measured quadrupole couplings' sizes was 8%, and 58 of 71 centres had the point group of their source's model. Signs weren't checked, and many of the measured values were read from abstracts or from others' tables. Another 8 measured centres have no finished calculation.", "known_error": "In tests in HSE06 on a few centres, the largest coupling of the atom with the most spin changed by up to 7% in a cell twice as large (5 centres, in SiC, AlN, Si₃N₄ and HfO₂), by up to 3% with a higher cutoff and finer grids (9 centres), and by under 1% when relaxed further (10). In the first two of those tests, weaker couplings changed by up to 11% and 6%. All of those were at the Γ point. For five more centres in smaller cells of InGaZnO₄, In₂O₃ and ZnO, three of them at a mean-value point, the higher cutoff and finer grids changed none by over 4%. In narrower gaps the spin reaches further, and the errors are larger: for Se⁺ in Si, in PBEsol, 512 sites on a mesh changed the nearest Si's coupling by about 20%, and a weaker one by over a factor of two. Each PAW file was tested on a few small radicals or free ions, against all-electron X2C in PySCF in the same functional, with the coupling's operator by our own code. Each isotope below has VASP's error in a for the worst test with s-like spin, and for the worst with pure p or d spin, whose a comes from polarisation alone, where there was such a test. Those errors are percentages of the all-electron HSE06 value, and a positive one lies on the side away from zero. With p or d spin, much of r²SCAN's and PBEsol's difference from HSE06 in a is this error in the core's treatment, so b and the atoms' spins compare the functionals more fairly. The field gradients weren't tested in that way. Quadrupole couplings of B, Zn, Ga, Ge and In may be somewhat off. Searching 61 defects again, with three times the random moves, found a lower state at 7 of their 183 stable charges (4%).", "definitions": "Couplings are for H = S·A·I, with the state's whole spin S, and include the sign of the isotope's magnetic moment. The isotropic part a is the contact term. The axial part b is half of the dipolar principal value of largest size, so an axial tensor has a + 2b along its axis and a − b across it. At g = 2, 28.0 MHz splits a line by 1 mT. Vzz is the electric field gradient's principal value of largest size, and η is |Vxx − Vyy|/|Vzz|. In the methods other than HSE06, b and Vzz are from the principal values whose axes lie nearest to HSE06's. An atom's spin is the net spin, in electrons, of all the space that is nearer to it than to any other atom, so a vacancy's is shared among its neighbours. The parts by angular momentum are those within its PAW sphere, which misses much of a diffuse orbital and can take in some of a neighbour's. Places are in Å from the defect's middle. They and the axes are in the Cartesian frame of the primitive cell below. A small v is a vacancy.", "notes": ["Another state, with Sz = 1/2, was relaxed too, and in HSE06 lies 0.02 eV above this one. That one has opposed spins, and so is a mixture of spin states, whose own energies usually lie further apart.", "The quadrupole coupling of Be may be somewhat too large, through its PAW file.", "In r²SCAN the a of Be is a little rough. "], "structure_in_HSE06": {"in_words": "One Be lies on a 4-fold site of Ga, with 4 N at 1.76 to 1.82 Å. A 4-fold site of Ga is empty, 3.25 Å from the Be.", "atoms_as_element_x_y_z_spin": ["Be -0.80 -1.41 0.01 0.00", "N -1.01 0.20 -0.68 0.87", "N 0.69 -2.23 -0.61 0.00", "N -2.30 -2.23 -0.61 0.05", "N -0.79 -1.37 1.83 0.00", "N 0.81 3.32 -0.66 0.18", "N 2.60 0.38 -0.72 0.82", "N 0.80 1.41 2.19 0.82"]}, "spin_on_all_atoms_by_element": {"HSE06": {"Be": 0.0, "Ga": -0.04, "N": 3.04}, "DD-PBE0": {"Be": 0.0, "Ga": -0.03, "N": 3.03}, "r²SCAN": {"Be": -0.01, "Ga": -0.05, "N": 3.05}, "PBEsol": {"Be": 0.0, "Ga": 0.02, "N": 2.98}, "PBEsol on the mesh": {"Be": 0.0, "Ga": 0.02, "N": 2.98}}, "isotopes": {"⁹Be": {"I": "3/2", "γ/2π_MHz/T": -5.983, "Q_barn": 0.0529, "natural_abundance_percent": 100.0, "tests_on_radicals": {"with s-like spin": {"all_electron_a_in_HSE06_MHz": -180, "VASP's_error_percent": {"HSE06": 0, "r²SCAN": -8, "PBEsol": 1}}, "VASP's_error_in_b_in_HSE06_percent": -4}}, "⁶⁹Ga": {"I": "3/2", "γ/2π_MHz/T": 10.248, "Q_barn": 0.171, "natural_abundance_percent": 60.108, "tests_on_radicals": {"with s-like spin": {"all_electron_a_in_HSE06_MHz": 1783, "VASP's_error_percent": {"HSE06": -1, "r²SCAN": -3, "PBEsol": 0}}, "with pure p spin": {"all_electron_a_in_HSE06_MHz": -310, "VASP's_error_percent": {"HSE06": 22, "r²SCAN": 31, "PBEsol": 5}}, "VASP's_error_in_b_in_HSE06_percent": -2}}, "¹⁴N": {"I": "1", "γ/2π_MHz/T": 3.078, "Q_barn": 0.02044, "natural_abundance_percent": 99.632, "tests_on_radicals": {"with s-like spin": {"all_electron_a_in_HSE06_MHz": 127, "VASP's_error_percent": {"HSE06": 2, "r²SCAN": 13, "PBEsol": 5}}, "with pure p spin": {"all_electron_a_in_HSE06_MHz": 26.2, "VASP's_error_percent": {"HSE06": 6, "r²SCAN": 67, "PBEsol": 22}}, "VASP's_error_in_b_in_HSE06_percent": 3}}}, "about_the_shells": "No symmetry was imposed on the runs. The approximate point group has those of the crystal's operations that keep the nearby atoms within 0.07 Å (0.2 Å in a flexible network, if its bonds match), and the main spins and their couplings within 15%, in HSE06 or on a mesh if one was run. Spins and tensors are averaged over it, since the supercell and its k-point often have less symmetry than the defect. Where they split like nuclei by more than that, the group found is too low. A shell is the nuclei of one element that lie about as far from the defect's middle and whose principal values match within about 5% of the largest, by symmetry or by chance. Its values are their mean, and its place, neighbours and axis are those of one of them. Only the defect's own atoms, those with the most spin and the most strongly coupled are given, and none that lies nearly as close to the defect's image in the next cell. The values are for one frozen structure, whose spin can be gathered on fewer atoms than ESR finds. A real centre that hops or tunnels between like distortions shows their average, and one on another of the host's sites may differ.", "approximate_point_group": "C1", "shells": [{"nucleus": "⁹Be", "count": 1, "role": "the defect's own", "place_Å": "-0.80 -1.41 0.01", "from_the_nearest_atom_with_the_most_spin_Å": 1.76, "neighbours": "4 N at 1.76 to 1.82 Å", "spin_on_each_atom": {"HSE06": -0.004, "DD-PBE0": -0.004, "r²SCAN": -0.006, "PBEsol": -0.001, "PBEsol on the mesh": -0.001}, "spin_in_its_sphere_in_HSE06": {"s": -0.003, "p": -0.007}, "isotropic_a_MHz": {"HSE06": 1.47, "DD-PBE0": 1.42, "r²SCAN": 1.71, "PBEsol": 1.23, "PBEsol on the mesh": 1.19}, "axial_b_MHz": {"HSE06": -0.39, "DD-PBE0": -0.38, "r²SCAN": -0.37, "PBEsol": -0.34, "PBEsol on the mesh": -0.34}, "principal_values_in_HSE06_MHz": [2.02, 1.7, 0.69], "axis_of_b_in_HSE06": "-0.11 0.92 -0.38", "quadrupole_coupling_eQVzz/h_MHz": {"HSE06": -0.14, "DD-PBE0": -0.14, "r²SCAN": -0.15, "PBEsol": -0.17, "PBEsol on the mesh": -0.17}}, {"nucleus": "⁶⁹Ga", "count": 1, "place_Å": "-2.37 1.39 -0.01", "from_the_nearest_atom_with_the_most_spin_Å": 1.93, "neighbours": "4 N at 1.93 to 1.96 Å", "spin_on_each_atom": {"HSE06": -0.004, "DD-PBE0": -0.004, "r²SCAN": -0.006, "PBEsol": -0.001, "PBEsol on the mesh": -0.001}, "spin_in_its_sphere_in_HSE06": {"s": -0.007, "p": -0.011, "d": 0.01}, "isotropic_a_MHz": {"HSE06": -39.8, "DD-PBE0": -38.2, "r²SCAN": -41.3, "PBEsol": -36.2, "PBEsol on the mesh": -35.6}, "axial_b_MHz": {"HSE06": 0.62, "DD-PBE0": 0.59, "r²SCAN": 0.67, "PBEsol": 0.6, "PBEsol on the mesh": 0.61}, "principal_values_in_HSE06_MHz": [-40.8, -40.1, -38.6], "axis_of_b_in_HSE06": "0.47 0.76 0.44", "quadrupole_coupling_eQVzz/h_MHz": {"HSE06": -12.6, "DD-PBE0": -12.7, "r²SCAN": -12.8, "PBEsol": -13.4, "PBEsol on the mesh": -13.5}, "η_in_HSE06": 0.53}, {"nucleus": "⁶⁹Ga", "count": 1, "place_Å": "-0.78 0.46 -2.58", "from_the_nearest_atom_with_the_most_spin_Å": 1.93, "neighbours": "4 N at 1.93 to 1.97 Å", "spin_on_each_atom": {"HSE06": -0.002, "DD-PBE0": -0.001, "r²SCAN": -0.004, "PBEsol": 0.001, "PBEsol on the mesh": 0.001}, "spin_in_its_sphere_in_HSE06": {"s": -0.006, "p": -0.011, "d": 0.011}, "isotropic_a_MHz": {"HSE06": -38.1, "DD-PBE0": -36.6, "r²SCAN": -40.0, "PBEsol": -35.2, "PBEsol on the mesh": -34.9}, "axial_b_MHz": {"HSE06": 1.26, "DD-PBE0": 1.27, "r²SCAN": 1.31, "PBEsol": 1.38, "PBEsol on the mesh": 1.36}, "principal_values_in_HSE06_MHz": [-39.9, -38.8, -35.6], "axis_of_b_in_HSE06": "0.79 0.47 -0.41", "quadrupole_coupling_eQVzz/h_MHz": {"HSE06": -10.3, "DD-PBE0": -10.3, "r²SCAN": -10.2, "PBEsol": -10.9, "PBEsol on the mesh": -10.8}, "η_in_HSE06": 0.67}, {"nucleus": "¹⁴N", "count": 2, "place_Å": "2.60 0.38 -0.72", "from_the_nearest_atom_with_the_most_spin_Å": 3.62, "neighbours": "3 Ga at 1.92 to 1.93 Å", "spin_on_each_atom": {"HSE06": 0.821, "DD-PBE0": 0.783, "r²SCAN": 0.763, "PBEsol": 0.642, "PBEsol on the mesh": 0.655}, "spin_in_its_sphere_in_HSE06": {"s": 0.023, "p": 0.525}, "isotropic_a_MHz": {"HSE06": 12.0, "DD-PBE0": 10.9, "r²SCAN": 19.2, "PBEsol": 7.97, "PBEsol on the mesh": 8.12}, "core's_part_of_a_in_HSE06_MHz": -12.7, "axial_b_MHz": {"HSE06": 12.5, "DD-PBE0": 12.0, "r²SCAN": 11.8, "PBEsol": 9.57, "PBEsol on the mesh": 9.81}, "principal_values_in_HSE06_MHz": [36.9, -0.48, -0.45], "axis_of_b_in_HSE06": "0.80 -0.52 -0.30", "quadrupole_coupling_eQVzz/h_MHz": {"HSE06": 4.01, "DD-PBE0": 3.72, "r²SCAN": 3.49, "PBEsol": 2.38, "PBEsol on the mesh": 2.51}, "η_in_HSE06": 0.02}, {"nucleus": "¹⁴N", "count": 1, "role": "the one with the most spin in HSE06", "place_Å": "-1.01 0.20 -0.68", "neighbours": "1 Be at 1.76 Å and 2 Ga at 1.93 Å", "spin_on_each_atom": {"HSE06": 0.866, "DD-PBE0": 0.846, "r²SCAN": 0.84, "PBEsol": 0.756, "PBEsol on the mesh": 0.755}, "spin_in_its_sphere_in_HSE06": {"s": 0.022, "p": 0.547}, "isotropic_a_MHz": {"HSE06": 10.3, "DD-PBE0": 9.44, "r²SCAN": 18.8, "PBEsol": 7.44, "PBEsol on the mesh": 7.37}, "core's_part_of_a_in_HSE06_MHz": -13.3, "axial_b_MHz": {"HSE06": 13.0, "DD-PBE0": 12.8, "r²SCAN": 12.8, "PBEsol": 11.2, "PBEsol on the mesh": 11.2}, "principal_values_in_HSE06_MHz": [36.3, -2.79, -2.57], "axis_of_b_in_HSE06": "0.81 0.51 0.31", "quadrupole_coupling_eQVzz/h_MHz": {"HSE06": 4.46, "DD-PBE0": 4.33, "r²SCAN": 4.23, "PBEsol": 3.5, "PBEsol on the mesh": 3.53}, "η_in_HSE06": 0.29}, {"nucleus": "⁶⁹Ga", "count": 1, "place_Å": "4.02 1.45 0.01", "from_the_nearest_atom_with_the_most_spin_Å": 5.23, "neighbours": "4 N at 1.92 to 1.95 Å", "spin_on_each_atom": {"HSE06": -0.005, "DD-PBE0": -0.005, "r²SCAN": -0.007, "PBEsol": -0.002, "PBEsol on the mesh": -0.002}, "spin_in_its_sphere_in_HSE06": {"s": -0.006, "p": -0.011, "d": 0.009}, "isotropic_a_MHz": {"HSE06": -33.7, "DD-PBE0": -31.8, "r²SCAN": -33.7, "PBEsol": -27.1, "PBEsol on the mesh": -27.0}, "axial_b_MHz": {"HSE06": 0.28, "DD-PBE0": 0.26, "r²SCAN": 0.36, "PBEsol": 0.52, "PBEsol on the mesh": 0.48}, "principal_values_in_HSE06_MHz": [-34.2, -33.7, -33.1], "quadrupole_coupling_eQVzz/h_MHz": {"HSE06": 9.74, "DD-PBE0": 9.6, "r²SCAN": 9.37, "PBEsol": 9.4, "PBEsol on the mesh": 9.36}, "η_in_HSE06": 0.77}, {"nucleus": "⁶⁹Ga", "count": 1, "place_Å": "2.38 0.50 -2.64", "from_the_nearest_atom_with_the_most_spin_Å": 3.93, "neighbours": "4 N at 1.93 to 1.95 Å", "spin_on_each_atom": {"HSE06": -0.003, "DD-PBE0": -0.003, "r²SCAN": -0.004, "PBEsol": 0.001, "PBEsol on the mesh": 0.001}, "spin_in_its_sphere_in_HSE06": {"s": -0.005, "p": -0.011, "d": 0.01}, "isotropic_a_MHz": {"HSE06": -32.2, "DD-PBE0": -30.6, "r²SCAN": -32.9, "PBEsol": -26.8, "PBEsol on the mesh": -26.9}, "axial_b_MHz": {"HSE06": 0.95, "DD-PBE0": 0.94, "r²SCAN": 0.93, "PBEsol": 1.03, "PBEsol on the mesh": 1.03}, "principal_values_in_HSE06_MHz": [-33.6, -32.7, -30.3], "axis_of_b_in_HSE06": "0.75 -0.40 0.52", "quadrupole_coupling_eQVzz/h_MHz": {"HSE06": -9.32, "DD-PBE0": -9.14, "r²SCAN": -8.83, "PBEsol": -8.77, "PBEsol on the mesh": -8.76}, "η_in_HSE06": 0.98}, {"nucleus": "⁶⁹Ga", "count": 1, "place_Å": "2.43 0.47 2.58", "from_the_nearest_atom_with_the_most_spin_Å": 4.75, "neighbours": "4 N at 1.93 to 1.96 Å", "spin_on_each_atom": {"HSE06": -0.004, "DD-PBE0": -0.004, "r²SCAN": -0.006, "PBEsol": -0.001, "PBEsol on the mesh": -0.001}, "spin_in_its_sphere_in_HSE06": {"s": -0.006, "p": -0.011, "d": 0.009}, "isotropic_a_MHz": {"HSE06": -32.7, "DD-PBE0": -30.7, "r²SCAN": -32.5, "PBEsol": -26.1, "PBEsol on the mesh": -26.0}, "axial_b_MHz": {"HSE06": 0.38, "DD-PBE0": 0.34, "r²SCAN": 0.4, "PBEsol": 0.47, "PBEsol on the mesh": 0.45}, "principal_values_in_HSE06_MHz": [-33.4, -32.8, -31.9], "quadrupole_coupling_eQVzz/h_MHz": {"HSE06": 11.4, "DD-PBE0": 11.4, "r²SCAN": 11.2, "PBEsol": 11.2, "PBEsol on the mesh": 11.2}, "η_in_HSE06": 0.22}], "agreement_between_methods": {"about": "Each is against HSE06. The overlap is 1 − Σ|s − s′|/Σ(|s| + |s′|) over all atoms, and is 1 where their spins are the same. The counts and the mean are over the shells above that have a principal value of 5 MHz or more in HSE06, and the mean is of the changes' sizes, in the principal value whose axis lies nearest to that of HSE06's largest.", "DD-PBE0": {"overlap_of_the_atoms'_spins": 0.97, "shells_with_the_same_sign_of_a": "7 of 7", "same_strongest_shell": true, "mean_change_in_the_largest_principal_value_percent": 5}, "r²SCAN": {"overlap_of_the_atoms'_spins": 0.95, "shells_with_the_same_sign_of_a": "7 of 7", "same_strongest_shell": false, "mean_change_in_the_largest_principal_value_percent": 7}, "PBEsol": {"overlap_of_the_atoms'_spins": 0.85, "shells_with_the_same_sign_of_a": "7 of 7", "same_strongest_shell": true, "mean_change_in_the_largest_principal_value_percent": 16}}, "host_crystal": {"space_group": "P6_3mc", "primitive_cell_Å": ["3.1839 0.0000 0.0000", "-1.5920 2.7574 0.0000", "0.0000 0.0000 5.1846"], "supercell_matrix": [[3, -1, 1], [-2, -3, 2], [1, -2, -2]], "nearest_image_Å": 12.6}, "run_times": ["a rough start in PBEsol or PBEsol+U, an HSE06 relaxation, and the couplings in HSE06 and then in the three other methods, and in PBEsol on a mesh, in VASP (155 atoms): 16,273 s on 32 vCPUs (AMD EPYC).", "a rough start in PBEsol or PBEsol+U and an HSE06 relaxation of the other state, in VASP (155 atoms): 4,778 s on 32 vCPUs (AMD EPYC)."]}